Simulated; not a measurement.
{"formula": "SnBr2", "space_group": "P6_3/m", "property": "Mössbauer parameters", "of": {"nucleus": "119Sn"}, "method": {"name": "r²SCAN+rVV10", "program": "dft", "known_error": "In our tests its isomer shifts missed 27 measured ones by 0.12 mm/s on average, and its splittings were typically a quarter off, and too large for tin(II)."}, "notes": ["The parameters are for atoms at rest. Velocities are for the γ ray of 23.87 keV. The splitting has the sign of eQVzz, for the excited level's tabulated quadrupole moment Q of −132 mb (Stone, IAEA, INDC(NDS)-0833, 2021).", "The isomer shift is against CaSnO₃ or SnO₂, from the density at the nucleus by a straight line that is fitted to the measured shifts of 27 sites. How well it ranks similar crystals hasn't been tested.", "Spin–orbit coupling is left out, which can move the gradients at and beside Sn. In our tests it moved some heavy elements' by next to nothing, and Bi's in Bi₂Se₃ by over half.", "Where the asymmetry is near 1, the signs and Vzz's axis say little.", "The remaining notes are on the crystal's structure and ground state.", "The gap of a halide in r²SCAN+rVV10 is typically 25 to 35% too narrow, by our tests."], "structure": {"cell": {"a": 12.351, "c": 4.326}, "sites": [["Sn", "6h", 0.1061, 0.4138, 0.25], ["Br", "6h", 0.2417, 0.2344, 0.25], ["Br", "6h", 0.5177, 0.1358, 0.25]], "relaxed_in": "r²SCAN+rVV10", "starting_structure": "a calculated one from the Materials Project"}, "values": {"sites": {"Sn": {"isomer_shift_mm_per_s": 3.99, "quadrupole_splitting_mm_per_s": 0.52, "Vzz_1e21_V_per_m2": -5.59, "asymmetry": 0.87, "Vzz_axis": "at right angles to c"}}}, "ground_state": {"method": "r²SCAN+rVV10", "program": "dft", "energy_above_hull_meV_per_atom": 0, "magnetic_order": "none"}, "notes_on_the_results": {"notes": ["By Löwdin's projections, Sn's valence shell holds 1.94 s and 1.48 p electrons, of which the p orbital along the axis of Vzz holds 0.53 electrons, and the two across it 0.47 each on average. These counts move charge from anions to cations, so they compare only between sites with like neighbours, and to about 0.03 electron. In our tests an imbalance of under 0.2 electron followed the gradient poorly. In a few test crystals an s electron was worth about +3.6 mm/s of shift, and a p electron −0.4."]}, "run_times": {"this_property": ["r²SCAN+rVV10 single point with electric field gradients (18 atoms, 81 k-points): 14 s on 16 vCPUs (AMD EPYC).", "r²SCAN+rVV10 single point (18 atoms, 81 k-points): 12 s on 16 vCPUs (AMD EPYC).", "Together these used 6.9 vCPU-minutes."]}}